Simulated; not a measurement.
{"material": "MoTeS on MoSSe", "family": "stacked monolayers of transition-metal dichalcogenides", "design": {"first": "MoSSe", "second": "MoTeS"}, "what": "The band offsets of one monolayer on another. The barrier for an electron is the second sheet's conduction edge less the first's, and for a hole the first's valence edge less the second's. Where a sheet's two faces are of different elements, the one named last faces the other sheet. A polar sheet's free structure may be given either way up. No sheet's stability was tested. Structures are Cartesian, in Å.", "method": "Each free sheet is relaxed in r²SCAN+rVV10 within its structure type, after a rough relaxation in PBEsol. Its band edges against the vacuum are HSE06's, with r²SCAN's shift by spin–orbit coupling. A slightly strained common cell, relaxed in r²SCAN+rVV10, adds the dipole that joining makes. It stands for a twisted or incommensurate stack, on which the spacing and binding depend. The sheets' mixing of states and screening of each other are left out, as are excitons, and an alloy is one ordered cell. All is in VASP, without spin polarisation.", "check_against_measurements": {"summary": "Five measured barriers for electrons, all between dichalcogenides of Mo, W or Pt, were missed by 0.07 eV on average, and the difference between two that share a sheet by 0.13 eV, against 0.29 for predicting no change. Three are differences of excitons' energies that neglect their binding, so are probably too small (Baranowski 2017, Catanzaro 2023, Zhao 2024), one is converted from a valence offset (Li 2021, with Goryca 2019's gaps), and the only one from tunnelling spectra was missed by 0.26 eV (Zhang 2025). No polar sheet, no sheet of Zr, Hf or Pd, and no gap or binding energy was checked.", "properties": {"barrier for electrons": {"bar": "missed, with only five measured junctions and four independent changes, where it asks for six of each (their error in a change was 0.13 eV, against 0.29 for predicting none)", "least_change_taken_as_resolved": "0.3 eV"}}, "failed": {"barrier for holes": "an error in a change of 1.12 eV, against a bar of 0.35 and 1.07 for predicting no change, mostly through three doubtful measurements among nine"}}, "first": {"name": "MoSSe", "formula": "MoSeS", "structure_type": "trigonal prisms, like MoS₂", "edges_against_the_facing_vacuum_eV": {"r2SCAN": {"valence": -5.475, "conduction": -3.816}, "HSE06": {"valence": -5.696, "conduction": -3.662}, "HSE06_with_spin_orbit_shift": {"valence": -5.606, "conduction": -3.668}}, "edges_in_this_cell's_zone": ["K", "K"], "gap_eV": 1.938, "least_direct_gap_eV": 1.938, "vacuum_rise_from_far_to_facing_side_eV": -0.748, "before_relaxing": {"symbols": ["S", "Mo", "Se"], "cell": [[3.1571, 0.0, 0.0], [-1.57855, 2.734129, 0.0], [0.0, 0.0, 17.374148]], "positions": [[-0.0, 1.822753, 7.0], [0.0, 0.0, 8.576602], [-0.0, 1.822753, 10.374148]]}, "relaxed": {"symbols": ["S", "Mo", "Se"], "cell": [[3.239897, 0.0, 0.0], [-1.619949, 2.805833, 0.0], [0.0, 0.0, 17.215508]], "positions": [[-0.0, 1.870555, 7.0], [-0.0, 0.0, 8.522285], [-0.0, 1.870555, 10.215508]]}}, "second": {"name": "MoTeS", "formula": "MoTeS", "structure_type": "trigonal prisms, like MoS₂", "edges_against_the_facing_vacuum_eV": {"r2SCAN": {"valence": -6.036, "conduction": -4.918}, "HSE06": {"valence": -6.316, "conduction": -4.807}, "HSE06_with_spin_orbit_shift": {"valence": -6.302, "conduction": -4.812}}, "edges_in_this_cell's_zone": ["0.06 Å⁻¹ from Γ", "K"], "gap_eV": 1.49, "least_direct_gap_eV": 1.747, "vacuum_rise_from_far_to_facing_side_eV": 1.564, "before_relaxing": {"symbols": ["S", "Mo", "Te"], "cell": [[3.1571, 0.0, 0.0], [-1.57855, 2.734129, 0.0], [0.0, 0.0, 17.622371]], "positions": [[-0.0, 1.822753, 7.0], [0.0, 0.0, 8.576602], [-0.0, 1.822753, 10.622371]]}, "relaxed": {"symbols": ["S", "Mo", "Te"], "cell": [[3.353592, 0.0, 0.0], [-1.676796, 2.904296, 0.0], [0.0, 0.0, 17.358721]], "positions": [[-0.0, 1.936197, 7.0], [-0.0, 0.0, 8.468787], [-0.0, 1.936197, 10.358721]]}}, "alignment": "type II, with electrons in MoTeS and holes in MoSSe, 0.90 eV apart", "barriers_from_first_into_second_eV": {"electron": -1.039, "hole": 0.59}, "stack": {"principal_strains": [[-0.0028, -0.0028], [0.0028, 0.0028]], "spacing_A": 3.442, "rigid_binding_meV_per_A2": 17.84, "rise_of_second_sheet_by_the_dipole_eV": 0.106, "before_relaxing": {"symbols": ["S", "Mo", "Se", "S", "Mo", "Se", "S", "Mo", "Se", "S", "Mo", "Se", "S", "Mo", "Se", "S", "Mo", "Se", "S", "Mo", "Se", "S", "Mo", "Se", "S", "Mo", "Se", "S", "Mo", "Se", "S", "Mo", "Se", "S", "Mo", "Se", "S", "Mo", "Se", "S", "Mo", "Te", "S", "Mo", "Te", "S", "Mo", "Te", "S", "Mo", "Te", "S", "Mo", "Te", "S", "Mo", "Te", "S", "Mo", "Te", "S", "Mo", "Te", "S", "Mo", "Te", "S", "Mo", "Te", "S", "Mo", "Te", "S", "Mo", "Te"], "cell": [[11.649444, 0.0, 0.0], [-5.824722, 10.088714, 0.0], [0.0, 0.0, 23.913229]], "positions": [[-1.344167, 8.019234, 7.0], [-2.688333, 9.312659, 8.522285], [-1.344167, 8.019234, 10.215508], [1.792222, 7.243179, 7.0], [0.448056, 8.536604, 8.522285], [1.792222, 7.243179, 10.215508], [4.928611, 6.467124, 7.0], [3.584445, 7.760549, 8.522285], [4.928611, 6.467124, 10.215508], [8.065, 5.691069, 7.0], [6.720833, 6.984494, 8.522285], [8.065, 5.691069, 10.215508], [-0.448056, 4.915014, 7.0], [-1.792222, 6.208439, 8.522285], [-0.448056, 4.915014, 10.215508], [2.688333, 4.138959, 7.0], [1.344167, 5.432384, 8.522285], [2.688333, 4.138959, 10.215508], [5.824722, 3.362905, 7.0], [4.480556, 4.656329, 8.522285], [5.824722, 3.362905, 10.215508], [8.961111, 2.58685, 7.0], [7.616944, 3.880275, 8.522285], [8.961111, 2.58685, 10.215508], [0.448055, 1.810795, 7.0], [-0.896111, 3.10422, 8.522285], [0.448055, 1.810795, 10.215508], [3.584444, 1.03474, 7.0], [2.240278, 2.328165, 8.522285], [3.584444, 1.03474, 10.215508], [6.720833, 0.258685, 7.0], [5.376667, 1.55211, 8.522285], [6.720833, 0.258685, 10.215508], [4.0325, 9.571344, 7.0], [8.513055, 0.776055, 8.522285], [4.0325, 9.571344, 10.215508], [-4.480556, 8.795289, 7.0], [0.0, 0.0, 8.522285], [-4.480556, 8.795289, 10.215508], [8.076296, 0.17, 13.554508], [9.047083, 1.851452, 15.023295], [8.076296, 0.17, 16.913229], [5.163935, 5.214357, 13.554508], [6.134722, 6.895809, 15.023295], [5.163935, 5.214357, 16.913229], [5.163935, 1.851453, 13.554508], [6.134722, 3.532905, 15.023295], [5.163935, 1.851453, 16.913229], [-0.660786, 8.577262, 13.554508], [6.134722, 0.17, 15.023295], [-0.660786, 8.577262, 16.913229], [2.251574, 6.895809, 13.554508], [3.222361, 8.577261, 15.023295], [2.251574, 6.895809, 16.913229], [2.251574, 3.532905, 13.554508], [3.222361, 5.214357, 15.023295], [2.251574, 3.532905, 16.913229], [2.251574, 0.17, 13.554508], [3.222361, 1.851452, 15.023295], [2.251574, 0.17, 16.913229], [-0.660787, 5.214357, 13.554508], [0.31, 6.895809, 15.023295], [-0.660787, 5.214357, 16.913229], [-0.660787, 1.851453, 13.554508], [0.31, 3.532905, 15.023295], [-0.660787, 1.851453, 16.913229], [5.163936, 8.577262, 13.554508], [0.31, 0.17, 15.023295], [5.163936, 8.577262, 16.913229], [-3.573148, 6.895809, 13.554508], [-2.602361, 8.577261, 15.023295], [-3.573148, 6.895809, 16.913229], [8.076296, 3.532905, 13.554508], [-2.602361, 5.214357, 15.023295], [8.076296, 3.532905, 16.913229]]}, "relaxed": {"symbols": ["S", "Mo", "Se", "S", "Mo", "Se", "S", "Mo", "Se", "S", "Mo", "Se", "S", "Mo", "Se", "S", "Mo", "Se", "S", "Mo", "Se", "S", "Mo", "Se", "S", "Mo", "Se", "S", "Mo", "Se", "S", "Mo", "Se", "S", "Mo", "Se", "S", "Mo", "Se", "S", "Mo", "Te", "S", "Mo", "Te", "S", "Mo", "Te", "S", "Mo", "Te", "S", "Mo", "Te", "S", "Mo", "Te", "S", "Mo", "Te", "S", "Mo", "Te", "S", "Mo", "Te", "S", "Mo", "Te", "S", "Mo", "Te", "S", "Mo", "Te"], "cell": [[11.649444, 0.0, 0.0], [-5.824722, 10.088714, 0.0], [0.0, 0.0, 24.018655]], "positions": [[-1.344914, 8.019023, 7.000353], [-2.689337, 9.312797, 8.526718], [-1.346955, 8.017508, 10.221297], [1.792063, 7.243764, 7.000125], [0.446418, 8.537078, 8.525122], [1.789562, 7.245467, 10.21852], [4.929096, 6.467282, 7.00145], [3.584249, 7.76146, 8.525999], [4.927413, 6.469154, 10.224462], [8.064954, 5.690698, 7.001442], [6.720915, 6.984612, 8.527168], [8.065025, 5.687747, 10.223933], [-0.447781, 4.914755, 7.0], [-1.792799, 6.207605, 8.524966], [-0.447107, 4.912399, 10.217061], [2.688623, 4.139379, 7.001105], [1.344423, 5.432902, 8.523888], [2.690537, 4.142202, 10.22022], [5.824657, 3.362999, 7.00155], [4.481456, 4.657397, 8.526043], [5.825462, 3.363303, 10.226073], [8.960737, 2.586324, 7.001511], [7.617282, 3.879482, 8.52653], [8.962257, 2.584954, 10.224966], [0.44771, 1.810726, 7.000535], [-0.895621, 3.102908, 8.525141], [0.451424, 1.811751, 10.223189], [3.584035, 1.035202, 7.001588], [2.240844, 2.328538, 8.525989], [3.585575, 1.035343, 10.225899], [6.72018, 0.258814, 7.001547], [5.376164, 1.552539, 8.526746], [6.718248, 0.259043, 10.22558], [4.032541, 9.571009, 7.000726], [8.51254, 0.775567, 8.526649], [4.030337, 9.572738, 10.225391], [-4.480592, 8.795533, 7.00067], [2.3e-05, -0.000245, 8.527472], [-4.480486, 8.794131, 10.226113], [8.077915, 0.170544, 13.662949], [9.046834, 1.852116, 15.131377], [8.076279, 0.169856, 17.018204], [5.16479, 5.2111, 13.66347], [6.134384, 6.895685, 15.130166], [5.163746, 5.214488, 17.018198], [5.165291, 1.850765, 13.661432], [6.134353, 3.532544, 15.131791], [5.163841, 1.851419, 17.018189], [-0.657032, 8.580262, 13.666894], [6.135645, 0.170394, 15.131749], [-0.66082, 8.576921, 17.01838], [2.254702, 6.893478, 13.669704], [3.223136, 8.577697, 15.130767], [2.251332, 6.89576, 17.018544], [2.250386, 3.529726, 13.668112], [3.222574, 5.21344, 15.131536], [2.251474, 3.533119, 17.018468], [2.251885, 0.170286, 13.662502], [3.222727, 1.850418, 15.131185], [2.251582, 0.169951, 17.018045], [-0.662222, 5.216518, 13.671689], [0.310462, 6.896189, 15.131737], [-0.660615, 5.214332, 17.018655], [-0.664206, 1.851795, 13.664696], [0.309599, 3.532586, 15.131414], [-0.660584, 1.851593, 17.018212], [5.16503, 8.575959, 13.662471], [0.310092, 0.169923, 15.129778], [5.163834, 8.577265, 17.018007], [-3.572578, 6.898087, 13.664136], [-2.602118, 8.577398, 15.130428], [-3.573063, 6.895676, 17.018156], [8.07432, 3.534393, 13.66306], [-2.603344, 5.214854, 15.131462], [8.076483, 3.532943, 17.018251]]}}, "run_times": ["r²SCAN+rVV10 relaxation of a free sheet in VASP, on 10×10 k-points, 2 runs (3 atoms): 259 to 472 s each on 16 vCPUs (AMD EPYC, Intel Xeon).", "r²SCAN and HSE06 bands of a free sheet in VASP, on 18×18 k-points, 2 runs (3 atoms): 262 to 279 s each on 16 vCPUs (Intel Xeon).", "r²SCAN bands of a free sheet with spin–orbit coupling in VASP, on 36×36 k-points, 2 runs (3 atoms): 435 to 470 s each on 16 vCPUs (Intel Xeon).", "r²SCAN+rVV10 search for the stack's spacing in VASP, on 2×2 k-points (75 atoms): 3,376 s on 60 vCPUs (AMD EPYC).", "r²SCAN+rVV10 relaxation of the stack in VASP, on 2×2 k-points (75 atoms): 1,307 s on 60 vCPUs (AMD EPYC).", "r²SCAN+rVV10 energy and dipole of the stack in VASP, on 2×2 k-points (75 atoms): 1,234 s on 60 vCPUs (AMD EPYC).", "r²SCAN+rVV10 energy and dipole of the stack's lower sheet in VASP, on 2×2 k-points (39 atoms): 483 s on 60 vCPUs (AMD EPYC).", "r²SCAN+rVV10 energy and dipole of the stack's upper sheet in VASP, on 2×2 k-points (36 atoms): 327 s on 60 vCPUs (AMD EPYC)."]}